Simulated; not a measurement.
{"formula": "K2PbF6", "space_group": "P-3m1", "property": "effective masses", "method": {"name": "r²SCAN without spin–orbit coupling or phonons, as the bare bands' conductivity masses, averaged over each edge's carriers at 300 K", "program": "The DFT code and BoltzTraP2 26.3.1", "known_error": "We have no test on bands as narrow as its holes', whose masses depend strongly on the functional, and whose real carriers often hop as small polarons, while in our tests the electrons' masses of 12 semiconductors were 8% off HSE06's."}, "notes": ["A carrier's mass is the harmonic mean over directions.", "The distance to the next band is the least at one k-point, among the states within 0.1 eV of the edge.", "The remaining notes are on the crystal's structure and ground state.", "The gap of a halide in r²SCAN is typically 25 to 35% too narrow, by our tests."], "values": {"electron_mass_mₑ": 0.99, "electron_masses_by_direction_mₑ": {"in the ab plane": 0.89, "along c": 1.3}, "electron_density_of_states_mass_mₑ": 0.97, "effective_density_of_conduction_states_at_300_K_per_cm3": 2.4e+19, "conduction_bottom_at": "Γ", "distance_to_the_next_conduction_band_eV": "over 5", "hole_mass_mₑ": 6.6, "hole_masses_by_direction_mₑ": {"in the ab plane": 5.4, "along c": 11}, "hole_density_of_states_mass_mₑ": 22, "effective_density_of_valence_states_at_300_K_per_cm3": 2.6e+21, "valence_top_at": "M", "distance_to_the_next_valence_band_eV": 0.0}, "structure": {"cell": {"a": 6.019, "c": 4.565}, "sites": [["K", "2d", "1/3", "2/3", 0.2906], ["Pb", "1a", 0, 0, 0], ["F", "6i", 0.1692, 0.8308, 0.7608]], "relaxed_in": "r²SCAN", "starting_structure": "a calculated one, made by putting other elements into a structure from the Materials Project or the Crystallography Open Database and relaxing it with the learned potential PET-OMat"}, "ground_state": {"method": "r²SCAN", "program": "dft", "energy_above_hull_meV_per_atom": 0, "magnetic_order": "none"}, "notes_on_the_results": {"notes": ["Electrons, whose edge lies at Γ: 0.89 mₑ in the ab plane and 1.30 along c, with a harmonic mean of 0.99. Their density-of-states mass, with all bands and valleys, is 0.97 mₑ. At the edge's own wavevector, the next band lies 6.05 eV higher. Among the states within 0.1 eV of the edge, that vertical distance falls to about 5.63 eV."]}, "run_times": {"this_property": ["r²SCAN single point with band energies (9 atoms, 80 k-points, bands at 53 k-points): 7 s on 4 vCPUs (Intel Xeon).", "r²SCAN single point with band energies, 4 runs (9 atoms, 80 k-points): from 4 s (bands at 285 k-points) to 12 s (bands at 320 k-points) on 16 vCPUs (Intel Xeon), summing to 25 s.", "BoltzTraP2, band interpolation and Boltzmann transport (9 atoms, 9 bands, 557 irreducible k-points): 9 s on 4 vCPUs (AMD EPYC).", "Together these used 7.7 vCPU-minutes."]}}